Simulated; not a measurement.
{"series": "CH3CH(CH3)NCHCNC(CH3)CH3* → CH3CH(CH3)NCHCNC(CH2)CH3* + H*, on the clean faces of conductors", "what_changes": "the face", "about": "These values are gathered from the members' own records, and the series may have further members that aren't given here. A pair of members is compared in the methods that have both. The methods disagree on it if two put it in opposite orders, each by more than any stated margin, and it's otherwise too close to tell if one is within that margin. Signs are counted likewise. A percentage is null where the mean size is within the margin. Agreement between methods doesn't show that they're right.", "quantities": [{"quantity": "the reaction's energy, in eV", "methods_and_checks": ["Plane-wave PAW DFT. rev-vdW-DF2 made the structures and vibrations, from starts that learned potentials proposed, and r²SCAN+rVV10, optB88-vdW and RPBE are single points on those structures. optB88-vdW is close kin to rev-vdW-DF2, so their agreement shows little, and RPBE has no dispersion, so it binds large fragments too weakly. A star marks what is adsorbed. Each fragment is alone in its cell on a clean face, where a film that grows is crowded and rough. Energies are electronic, with no zero-point energy unless they say so. Against 9 binding energies of H, O and small molecules on Ru, Rh and Ir, derived from measurements, the mean absolute error was 0.33 eV (29% of the mean size) in rev-vdW-DF2, 0.49 (43%) in r²SCAN+rVV10, 0.33 (29%) in optB88-vdW and 0.29 (25%) in RPBE. In rev-vdW-DF2, all of them were too strong. RPBE's error is mostly that of NH₃ and two alkanes, which it binds too weakly or not at all. In rev-vdW-DF2, 7 differences between them of over 0.2 eV (0.61 on average) were 25% off, and 100% had the right sign. So rev-vdW-DF2 missed our pass mark (0.2 eV and 25%, with differences under 50% off and 85% right in sign). Trends between faces are barely tested. No measured case had a halogen, a precursor or a large ligand, or was on Mo or a compound."], "members": [{"member": "Ni(111)", "note": "CH3CH(CH3)NCHCNC(CH2)CH3* changes the cell's moment by -2.5 μB in rev-vdW-DF2, but by -0.4 in r²SCAN+rVV10, so their magnetic states may differ.", "rev-vdW-DF2": 0.05, "r²SCAN+rVV10": 0.0, "optB88-vdW": 0.2, "RPBE": 0.59}, {"member": "NiSi₂(111)", "rev-vdW-DF2": -0.1, "r²SCAN+rVV10": -0.3, "optB88-vdW": -0.14, "RPBE": -0.14}], "agreement": {"margin": 0.05, "all methods but RPBE": {"on_each_member's_sign": {"agree": 1, "disagree": 0, "too_close_to_tell": 1}, "on_each_pair's_order": {"agree": 1, "disagree": 0}}, "all methods": {"on_each_member's_sign": {"agree": 1, "disagree": 0, "too_close_to_tell": 1}, "on_each_pair's_order": {"agree": 1, "disagree": 0}}, "r²SCAN+rVV10 against rev-vdW-DF2": {"on_each_member's_sign": {"agree": 1, "disagree": 0, "too_close_to_tell": 1}, "on_each_pair's_order": {"agree": 1, "disagree": 0}, "mean_difference": -0.125, "mean_absolute_difference_as_percent_of_the_mean_size": 166.7, "mean_absolute_difference_in_changes_between_members_as_percent_of_their_mean_size": 100.0}, "optB88-vdW against rev-vdW-DF2": {"on_each_member's_sign": {"agree": 1, "disagree": 0, "too_close_to_tell": 1}, "on_each_pair's_order": {"agree": 1, "disagree": 0}, "mean_difference": 0.055, "mean_absolute_difference_as_percent_of_the_mean_size": 126.7, "mean_absolute_difference_in_changes_between_members_as_percent_of_their_mean_size": 126.7}, "RPBE against rev-vdW-DF2": {"on_each_member's_sign": {"agree": 1, "disagree": 0, "too_close_to_tell": 1}, "on_each_pair's_order": {"agree": 1, "disagree": 0}, "mean_difference": 0.25, "mean_absolute_difference_as_percent_of_the_mean_size": 386.7, "mean_absolute_difference_in_changes_between_members_as_percent_of_their_mean_size": 386.7}}}, {"quantity": "the barrier, as the rise from the reactants to the highest of them, the top and the products, in eV", "methods_and_checks": ["Plane-wave PAW DFT. rev-vdW-DF2 made the structures and vibrations, from starts that learned potentials proposed, and r²SCAN+rVV10, optB88-vdW and RPBE are single points on those structures. optB88-vdW is close kin to rev-vdW-DF2, so their agreement shows little, and RPBE has no dispersion, so it binds large fragments too weakly. A star marks what is adsorbed. Each fragment is alone in its cell on a clean face, where a film that grows is crowded and rough. Energies are electronic, with no zero-point energy unless they say so. Against 15 barriers of small molecules on Ru, Rh, Ir and NiAl, derived from measurements (three are those of functionals that match molecular beams, one of them RPBE), the mean absolute error was 0.41 eV (46% of the mean size) in rev-vdW-DF2, 0.50 (55%) in r²SCAN+rVV10, 0.35 (39%) in optB88-vdW and 0.16 (18%) in RPBE. On average rev-vdW-DF2 put the 7 from the gas 0.56 eV (77%) too low, the 5 splittings on the surface 0.29 eV (31%) too low and the 3 recombinations 0.28 eV (22%) too high. In rev-vdW-DF2, 29 differences between them of over 0.2 eV (0.87 on average) were 58% off, and 86% had the right sign. So rev-vdW-DF2 missed our pass mark (0.2 eV and 25%, with differences under 50% off and 85% right in sign). RPBE met it. Trends between faces are barely tested. No measured case had a halogen, a precursor or a large ligand, or was on Mo or a silicide."], "members": [{"member": "Ni(111)", "note": "CH3CH(CH3)NCHCNC(CH2)CH3* changes the cell's moment by -2.5 μB in rev-vdW-DF2, but by -0.4 in r²SCAN+rVV10, so their magnetic states may differ.", "rev-vdW-DF2": 0.81, "r²SCAN+rVV10": 0.81, "optB88-vdW": 0.92, "RPBE": 1.24}, {"member": "NiSi₂(111)", "rev-vdW-DF2": 0.8, "r²SCAN+rVV10": 0.8, "optB88-vdW": 0.8, "RPBE": 0.78}], "agreement": {"margin": 0.05, "all methods but RPBE": {"on_each_member's_sign": {"agree": 2, "disagree": 0}, "on_each_pair's_order": {"agree": 0, "disagree": 0, "too_close_to_tell": 1}}, "all methods": {"on_each_member's_sign": {"agree": 2, "disagree": 0}, "on_each_pair's_order": {"agree": 0, "disagree": 0, "too_close_to_tell": 1}}, "r²SCAN+rVV10 against rev-vdW-DF2": {"on_each_member's_sign": {"agree": 2, "disagree": 0}, "on_each_pair's_order": {"agree": 0, "disagree": 0, "too_close_to_tell": 1}, "mean_difference": 0.0, "mean_absolute_difference_as_percent_of_the_mean_size": 0.0, "mean_absolute_difference_in_changes_between_members_as_percent_of_their_mean_size": null}, "optB88-vdW against rev-vdW-DF2": {"on_each_member's_sign": {"agree": 2, "disagree": 0}, "on_each_pair's_order": {"agree": 0, "disagree": 0, "too_close_to_tell": 1}, "mean_difference": 0.055, "mean_absolute_difference_as_percent_of_the_mean_size": 6.8, "mean_absolute_difference_in_changes_between_members_as_percent_of_their_mean_size": null}, "RPBE against rev-vdW-DF2": {"on_each_member's_sign": {"agree": 2, "disagree": 0}, "on_each_pair's_order": {"agree": 0, "disagree": 0, "too_close_to_tell": 1}, "mean_difference": 0.205, "mean_absolute_difference_as_percent_of_the_mean_size": 28.0, "mean_absolute_difference_in_changes_between_members_as_percent_of_their_mean_size": null}}}]}